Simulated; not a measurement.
{"formula": "K8Co3O8", "space_group": "C2/m", "property": "magnetic ground state among collinear orders", "method": {"name": "r²SCAN+U (U = 2.3 eV on Co)", "program": "dft", "known_error": "On oxides and halides with a U in our tests, it told rightly whether a magnet has a net moment or is an antiferromagnet in 158 of 184, missed measured ordered moments by 0.3 μB on average, and gave an order to 10 of 11 that really have none. Its competing phases and elements may have used any of our builds. Put on one zero, their energies agreed within 0.13 meV per atom in nine of ten, but about one magnetic run in fifty ended in another state."}, "notes": ["The moments are spins alone, and a site's is that within a sphere whose radius is about 0.4 of its atom's shortest bond.", "A label such as Co1 counts that element's sites, in the structure's order.", "In our tests on oxides, the gap in r²SCAN with a U missed measured ones by 0.5 eV on average, and was about as often too wide as too narrow."], "caution": "Some of these results are doubtful; see the notes after them.", "values": {"magnetic_order": "ferromagnetic", "kind_of_order_is_decided_in_this_method": false, "net_moment_μB_per_formula_unit": 11.0, "magnetisation_T": 0.33, "site_moments_μB": {"Co1": 2.27, "Co2": 2.65, "O1": 0.23, "O2": 0.32, "O3": 0.33, "O4": 0.3}, "list_of_orders": [{"order": "parallel spins", "energy_meV_per_magnetic_atom": 0}, {"order": "spins opposed in half of the Co2–Co2 pairs at 5.20 Å, none of the Co1–Co2 pairs at 5.78 Å and all of the Co2–Co2 pairs at 7.00 Å", "energy_meV_per_magnetic_atom": 0.6}, {"order": "spins opposed in half of the Co2–Co2 pairs at 5.20 Å, none of the Co1–Co2 pairs at 5.78 Å and none of the Co2–Co2 pairs at 7.00 Å", "energy_meV_per_magnetic_atom": 0.9}, {"order": "spins opposed in all of the Co2–Co2 pairs at 5.20 Å, none of the Co1–Co2 pairs at 5.78 Å and all of the Co2–Co2 pairs at 7.00 Å", "energy_meV_per_magnetic_atom": 1.3}]}, "structure": {"cell": {"a": 19.334, "b": 5.403, "c": 7.825, "beta": 107.47}, "sites": [["K", "4i", 0.1034, 0, 0.4486], ["K", "4i", 0.1708, 0, 0.9656], ["K", "4i", 0.305, 0, 0.708], ["K", "4i", 0.4712, 0, 0.2617], ["Co", "2a", 0, 0, 0], ["Co", "4i", 0.3117, 0, 0.302], ["O", "4i", 0.0229, 0, 0.8047], ["O", "4i", 0.224, 0, 0.3278], ["O", "4i", 0.3221, 0, 0.0856], ["O", "4i", 0.3905, 0, 0.4913]], "relaxed_in": "r²SCAN+U (U = 2.3 eV on Co)", "starting_structure": "a calculated one from the Alexandria database"}, "ground_state": {"method": "r²SCAN+U", "program": "dft", "energy_above_hull_meV_per_atom": 21}, "notes_on_the_results": {"notes": ["By their coarse meshes of k-points, the list's energies can be several meV off.", "The lowest calculated mixture of competing phases rests on the fitted energy of Co, with which that metal's compounds are usually off by 0.1 eV for each of its atoms, and seldom by over 0.3. Alloys and other metal-rich compounds of Co are left out in r²SCAN+U, and one of them might lower the mixture.", "The magnetic order is undecided, since the lowest states are too close to rank with confidence. One of them has opposed spins and no net moment, and the values are for another.", "This is the lowest state found from 16 collinear starts. The list's distances and energies, per Co, are from rougher runs with fewer k-points, on the structure relaxed from parallel spins. With the full k-points, and relaxed only where that promised a gain, the best other state lies 0.5 meV per Co higher. In the rougher runs, an opposed order at +1.1 meV per Co has a gap in r²SCAN+U that is 0.06 eV wider than parallel spins'. The list leaves out further states, from +1.1 up.", "The electrons with a U may settle in several states, and this is the lowest that a search found in this cell."]}}